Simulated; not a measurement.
{"formula": "Ba2AuInO4", "space_group": "P4/mmm", "property": "band gap", "method": {"name": "HSE06, without phonons or spin–orbit coupling, but for the values that name the coupling", "program": "dft", "known_error": "In our tests on 31 oxides and halides of Zn, Cd, Ga, In, Ge, Sn or Sb, HSE06's gap was nearly always narrower than the measured one, by 0.55 eV on average."}, "notes": ["The change that spin–orbit coupling makes to the gap is from HSE06 made self-consistent with it."], "values": {"band_gap_eV": 2.77, "gap_type": "indirect", "valence_top_at": "M", "conduction_bottom_at": "X", "least_direct_gap_eV": 3.21, "least_direct_gap_at": "X", "band_gap_with_spin_orbit_eV": 2.74, "least_direct_gap_with_spin_orbit_eV": 3.11}, "structure": {"cell": {"a": 4.158, "c": 8.535}, "sites": [["Ba", "2g", 0, 0, 0.2753], ["Au", "1c", 0.5, 0.5, 0], ["In", "1d", 0.5, 0.5, 0.5], ["O", "2e", 0, 0.5, 0.5], ["O", "2h", 0.5, 0.5, 0.2343]], "relaxed_in": "r²SCAN", "starting_structure": "a calculated one, made by putting other elements into a structure from the Materials Project or the Crystallography Open Database and relaxing it with the learned potential PET-OMat"}, "ground_state": {"method": "r²SCAN", "program": "dft", "energy_above_hull_meV_per_atom": 0, "band_gap_eV": 2.06, "band_gap_with_spin_orbit_eV": 2.08, "magnetic_order": "none"}, "run_times": {"this_property": ["HSE06 single point with band energies (8 atoms, 64 k-points, bands at 1 k-point): 24 s on 16 vCPUs (Intel Xeon).", "HSE06 single point (8 atoms, 32 k-points): 7 s on 16 vCPUs (AMD EPYC).", "HSE06+SOC single point (8 atoms, 32 k-points): 24 s on 16 vCPUs (AMD EPYC).", "Together these used 15 vCPU-minutes."]}}